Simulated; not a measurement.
{"formula": "Ag4In", "space_group": "I4/m", "property": "electric field gradients and quadrupole couplings", "method": {"name": "r²SCAN", "program": "dft", "known_error": "In our tests on 74 crystals, 83 quadrupole couplings of various elements lay typically 10% from the measured ones, and within 25% four times in five, though small ones can be far off."}, "notes": ["The gradients are for atoms at rest. Vzz is the tensor's principal value of largest size. A coupling is the size of eQVzz/h, for the isotope's tabulated quadrupole moment Q (Stone, IAEA, INDC(NDS)-0833, 2021).", "Spin–orbit coupling is left out, which can move the gradients at and beside In. In our tests it moved some heavy elements' by next to nothing, and Bi's in Bi₂Se₃ by over half."], "caution": "Some of these results are doubtful; see the notes after them.", "values": {"sites": {"Ag": {"Vzz_1e21_V_per_m2": 1.2, "asymmetry": 0.52}, "In": {"Vzz_1e21_V_per_m2": 1.54, "asymmetry": 0.0, "Vzz_axis": "along c", "isotope": "115In", "quadrupole_coupling_size_MHz": 28.7, "highest_NQR_line_MHz": 4.79}}}, "structure": {"cell": {"a": 6.597, "c": 4.168}, "sites": [["Ag", "8h", 0.1969, 0.3988, 0], ["In", "2a", 0, 0, 0]], "relaxed_in": "r²SCAN", "starting_structure": "a calculated one from the Alexandria database"}, "ground_state": {"method": "r²SCAN", "program": "dft", "energy_above_hull_meV_per_atom": 2, "magnetic_order": "none"}, "notes_on_the_results": {"notes": ["At In, a coarser mesh of k-points changes the gradient by 18%.", "By Löwdin's projections, In's p orbital along the axis of Vzz holds 0.87 electrons, and the two across it 0.95 each on average. These counts move charge from anions to cations, so they compare only between sites with like neighbours, and to about 0.03 electron. In our tests an imbalance of under 0.2 electron followed the gradient poorly.", "At Ag, a coarser mesh of k-points may change the gradient by up to a quarter, or by 0.04 × 10²¹ V/m² where it is small."]}, "run_times": {"this_property": ["r²SCAN single point with electric field gradients (5 atoms, 4,860 k-points): 14 s on 16 vCPUs (AMD EPYC).", "r²SCAN single point with electric field gradients (5 atoms, 2,048 k-points): 15 s on 4 vCPUs (AMD EPYC).", "r²SCAN single point (5 atoms, 1,215 k-points): 17 s on 4 vCPUs (AMD EPYC).", "Together these used 5.9 vCPU-minutes."]}}